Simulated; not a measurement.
{"material": "Zn0.67Mg0.33O with In on 8.33% of the cation sites and compensating vacancies on 4.17% of the cation sites, stress-free", "series": ["Zn0.67Mg0.33O with 4 X on cation sites and 2 cation vacancies, in a cell of 48 formula units, stress-free: the element X changes", "Zn0.67Mg0.33O with 2n In on cation sites and n cation vacancies, in a cell of 48 formula units, stress-free: the number n changes"], "method": "Plane-wave PAW DFT in our DFT code, with static nuclei, in a neutral periodic cell of 48 formula units, Zn26Mg16In4O48. Structures were searched with the learned potential PET-MAD, which also proposed the steps, and relaxed on r²SCAN+rVV10's forces at the k-point (¼, ¼, ¼). Values in r²SCAN, PBEsol and LDA are each relaxed again in that functional, on its own lattice, and HSE06's are single points on the r²SCAN+rVV10 structures. Energies, gaps and charges are taken on four k-points that include Γ, after a search for lower electronic states, which also tries spin in the main method, and in the others if the gap is narrow. A gap is between the last filled and the first empty level there, a defect's included. The smooth cutoff is centred at 570 eV, or 510 eV in HSE06. The cell's size and c/a are free, and it keeps its hexagonal or cubic shape. The cations are in one fixed quasi-random arrangement. Coordinations are Hoppe's effective ones, with their weighted bond lengths. PET-MAD tried each compensating vacancy or guest anion on each site in turn, separately in each stress-free phase. The layered structure is the wurtzite's own cell, relaxed with each column's mean buckling held at zero, so it needn't be a minimum. Rock salt and zinc blende have a quasi-random arrangement of their own. Two cells' levels are lined up by the mean electrostatic potential at their O atoms. There is no vibrational, surface or interface energy.", "known_errors": ["The checks against measurements give mean differences, for r²SCAN+rVV10 unless another method is named. Our marks were set beforehand. A value's is in brackets, and changes between compositions or stresses have to be within 50% of their size, with 80% going the right way.", "The lattice constant a, against AlScN and GaScN films: 0.8% off on 13 values (mark 1%); the changes are 31% off; 9 of 9 go the right way. This met our marks.", "The ratio c/a, against AlScN, AlBN, GaScN and ZnMgO films: 0.9% off on 20 values (mark 1.5%); the changes are 33% off; 12 of 12 go the right way. This met our marks.", "The HSE06 gap, against AlScN, AlBN, AlYN and ZnMgO films: 12% off on 13 values (mark 10%); the changes are 39% off; 7 of 8 go the right way. This missed our marks.", "The dopant's share past which rock salt is lower than wurtzite, against where it first appears in films: 33% off on 4 values (mark 25%). This missed our marks. It's 49% against 35 to 40% in AlScN, 37% against 58% in ZnMgO, and 19% against 30% in AlCrN.", "Other dopants weren't checked, nor the effects of vacancies or strain.", "VASP's r²SCAN+rVV10 differs by 1% on 7 energies (of 339 meV per formula unit on average).", "In undoped crystals, on 33 energies (of 350 meV per formula unit on average), the differences from the RPA are 3% for r²SCAN+rVV10, 5% for r²SCAN, 9% for PBEsol, 6% for LDA and 4% for HSE06.", "A doped cell's stress-free phases are searched twice, the second time harder. So a lower form may remain.", "Another quasi-random arrangement of the dopants changed 36 energies between phases by 5% on average, and 27 meV per formula unit at most."], "energy_over_the_wurtzite_phase_meV_per_formula_unit": {"layered hexagonal (held flat)": {"r²SCAN+rVV10": -9.0, "r²SCAN": -0.4, "PBEsol": 3.0, "LDA": -3.0, "HSE06": 8.5, "methods_agree_on_the_sign": "no"}, "rock salt": {"r²SCAN+rVV10": -47.8, "r²SCAN": -2.1, "PBEsol": 6.2, "LDA": -17.8, "HSE06": 46.4, "methods_agree_on_the_sign": "no"}, "zinc blende": {"r²SCAN+rVV10": 50.9, "r²SCAN": 47.9, "PBEsol": 41.9, "LDA": 45.1, "HSE06": 47.2, "methods_agree_on_the_sign": "yes"}}, "lowest_of_these": {"r²SCAN+rVV10": "rock salt", "r²SCAN": "rock salt or layered (within 2 meV)", "PBEsol": "wurtzite", "LDA": "rock salt", "HSE06": "wurtzite"}, "changes": {"from": "ZnO with Mg on 33.3% of the cation sites, stress-free", "the layered hexagonal (held flat) phase's energy over the wurtzite phase's, in meV per formula unit": {"r²SCAN+rVV10": -51.2, "r²SCAN": -54.1, "PBEsol": -52.3, "LDA": -52.9, "HSE06": -58.9, "methods_agree_on_the_sign": "yes"}, "the rock salt phase's energy over the wurtzite phase's, in meV per formula unit": {"r²SCAN+rVV10": -63.3, "r²SCAN": -67.1, "PBEsol": -66.7, "LDA": -68.6, "HSE06": -70.2, "methods_agree_on_the_sign": "yes"}, "the zinc blende phase's energy over the wurtzite phase's, in meV per formula unit": {"r²SCAN+rVV10": 22.5, "r²SCAN": 19.1, "PBEsol": 17.3, "LDA": 21.3, "HSE06": 13.6, "methods_agree_on_the_sign": "yes"}, "the wurtzite phase's gap, in eV": {"r²SCAN+rVV10": -0.35, "r²SCAN": -0.4, "PBEsol": -0.36, "LDA": -0.35, "HSE06": -0.47, "methods_agree_on_the_sign": "yes"}, "the wurtzite phase's last filled and first empty levels, in eV": {"HSE06": [0.26, -0.21]}}, "phases": {"wurtzite": {"search": "PET-MAD relaxed 191 starts, of which 180 kept this phase, and r²SCAN+rVV10 refined 14.", "r²SCAN+rVV10": {"a_A": 3.329, "c_A": 4.929, "c_over_a": 1.481, "mean_u": 0.4153, "least_and_most_buckling_of_a_column_A": [0.01, 0.49], "volume_per_cation_site_A3": 23.66, "by_element": {"Zn": {"coordination": 3.9, "bond_A": 1.97, "bader_charge_e": 1.28}, "Mg": {"coordination": 4.1, "bond_A": 1.976, "bader_charge_e": 1.74}, "In": {"coordination": 4.3, "bond_A": 2.091, "bader_charge_e": 1.86}, "O": {"coordination": 3.8, "bond_A": 1.981, "bader_charge_e": -1.43}}}, "r²SCAN": {"a_A": 3.329, "c_A": 4.987}, "PBEsol": {"a_A": 3.327, "c_A": 5.0}, "LDA": {"a_A": 3.292, "c_A": 4.914}, "gap_eV": {"r²SCAN+rVV10": 1.68, "r²SCAN": 1.67, "PBEsol": 1.12, "LDA": 1.24, "HSE06": 2.87}, "lowest_sites_found": [{"what": "cation vacancy", "bonded_sites": ["O", "O", "O", "O"], "nearest_dopant_A": 3.1, "nearest_vacancy_A": 5.7}, {"what": "cation vacancy", "bonded_sites": ["O", "O", "O", "O"], "nearest_dopant_A": 3.1, "nearest_vacancy_A": 5.7}]}, "layered hexagonal (held flat)": {"r²SCAN+rVV10": {"a_A": 3.474, "c_A": 4.351, "c_over_a": 1.252, "mean_u": 0.5, "least_and_most_buckling_of_a_column_A": [0.0, 0.0], "volume_per_cation_site_A3": 22.74, "by_element": {"Zn": {"coordination": 4.6, "bond_A": 2.036, "bader_charge_e": 1.3}, "Mg": {"coordination": 4.7, "bond_A": 2.024, "bader_charge_e": 1.74}, "In": {"coordination": 4.7, "bond_A": 2.105, "bader_charge_e": 1.88}, "O": {"coordination": 4.5, "bond_A": 2.039, "bader_charge_e": -1.44}}}, "r²SCAN": {"a_A": 3.482, "c_A": 4.365}, "PBEsol": {"a_A": 3.481, "c_A": 4.374}, "LDA": {"a_A": 3.442, "c_A": 4.315}, "gap_eV": {"r²SCAN+rVV10": 1.68, "r²SCAN": 1.73, "PBEsol": 1.17, "LDA": 1.25, "HSE06": 2.91}, "last_filled_and_first_empty_levels'_shifts_from_the_wurtzite_phase_eV": {"HSE06": [0.05, 0.09]}}, "rock salt": {"search": "PET-MAD relaxed 171 starts, of which 171 kept this phase, and r²SCAN+rVV10 refined 18.", "r²SCAN+rVV10": {"a_A": 4.268, "volume_per_cation_site_A3": 19.43, "by_element": {"Zn": {"coordination": 5.8, "bond_A": 2.125, "bader_charge_e": 1.32}, "Mg": {"coordination": 5.9, "bond_A": 2.109, "bader_charge_e": 1.75}, "In": {"coordination": 5.9, "bond_A": 2.159, "bader_charge_e": 1.92}, "O": {"coordination": 5.7, "bond_A": 2.123, "bader_charge_e": -1.46}}}, "r²SCAN": {"a_A": 4.28}, "PBEsol": {"a_A": 4.282}, "LDA": {"a_A": 4.23}, "gap_eV": {"r²SCAN+rVV10": 2.1, "r²SCAN": 2.1, "PBEsol": 1.39, "LDA": 1.6, "HSE06": 3.27}, "last_filled_and_first_empty_levels'_shifts_from_the_wurtzite_phase_eV": {"HSE06": [0.21, 0.61]}, "lowest_sites_found": [{"what": "cation vacancy", "bonded_sites": ["O", "O", "O", "O", "O", "O"], "nearest_dopant_A": 3.0, "nearest_vacancy_A": 5.2}, {"what": "cation vacancy", "bonded_sites": ["O", "O", "O", "O", "O", "O"], "nearest_dopant_A": 3.0, "nearest_vacancy_A": 5.2}]}, "zinc blende": {"search": "PET-MAD relaxed 171 starts, of which 171 kept this phase, and r²SCAN+rVV10 refined 15.", "r²SCAN+rVV10": {"a_A": 4.582, "volume_per_cation_site_A3": 24.05, "by_element": {"Zn": {"coordination": 4.0, "bond_A": 1.97, "bader_charge_e": 1.27}, "Mg": {"coordination": 4.0, "bond_A": 1.961, "bader_charge_e": 1.73}, "In": {"coordination": 4.0, "bond_A": 2.056, "bader_charge_e": 1.81}, "O": {"coordination": 3.8, "bond_A": 1.974, "bader_charge_e": -1.41}}}, "r²SCAN": {"a_A": 4.596}, "PBEsol": {"a_A": 4.596}, "LDA": {"a_A": 4.539}, "gap_eV": {"r²SCAN+rVV10": 1.32, "r²SCAN": 1.35, "PBEsol": 0.81, "LDA": 0.89, "HSE06": 2.49}, "last_filled_and_first_empty_levels'_shifts_from_the_wurtzite_phase_eV": {"HSE06": [0.19, -0.2]}, "lowest_sites_found": [{"what": "cation vacancy", "bonded_sites": ["O", "O", "O", "O"], "nearest_dopant_A": 3.2, "nearest_vacancy_A": 5.6}, {"what": "cation vacancy", "bonded_sites": ["O", "O", "O", "O"], "nearest_dopant_A": 3.2, "nearest_vacancy_A": 5.6}]}}, "r²SCAN+rVV10_structure_of_the_wurtzite_phase": {"cell_A": [[9.988, 0.0, 0.0], [0.0, 11.534, 0.0], [0.0, 0.0, 9.859]], "fractional_positions": {"Zn": "0.0015 0.9988 0.0028; 0.1717 0.2503 0.0037; 0.9999 0.1640 0.2457; 0.0012 0.9943 0.5017; 0.1664 0.2369 0.4926; 0.0001 0.1592 0.7587; 0.1662 0.9196 0.2574; 0.0019 0.6783 0.7605; 0.1698 0.9189 0.7539; 0.3381 0.1699 0.2534; 0.5011 0.2499 0.4956; 0.3308 0.4947 0.0265; 0.4961 0.7561 0.0043; 0.5027 0.9208 0.2521; 0.4985 0.7514 0.5045; 0.4983 0.9187 0.7554; 0.8318 0.2464 0.0062; 0.6607 0.1680 0.2487; 0.6645 0.9969 0.5048; 0.8309 0.2338 0.4926; 0.6615 0.1659 0.7531; 0.8321 0.9214 0.2572; 0.6588 0.5044 0.4822; 0.8347 0.7495 0.5096; 0.6639 0.6755 0.7531; 0.8335 0.9222 0.7526", "Mg": "0.1615 0.4106 0.2722; 0.0042 0.4934 0.9793; 0.1691 0.7527 0.9989; 0.1678 0.7501 0.5099; 0.3316 0.0025 0.0078; 0.4944 0.2508 0.9988; 0.3356 0.9963 0.4988; 0.3344 0.1614 0.7489; 0.4971 0.4185 0.7207; 0.3357 0.6739 0.2500; 0.3419 0.5029 0.4715; 0.3379 0.6685 0.7600; 0.6672 0.0035 0.0010; 0.8388 0.4123 0.2759; 0.8333 0.7569 0.9978; 0.6667 0.6760 0.2553", "In": "0.1721 0.4171 0.7107; 0.9994 0.6586 0.2473; 0.8339 0.4168 0.7064; 0.6606 0.4948 0.0098", "O": "0.9999 0.9978 0.2040; 0.1662 0.2487 0.2067; 0.9992 0.1585 0.4483; 0.1790 0.4046 0.4761; 0.0020 0.9967 0.7037; 0.1642 0.2372 0.6995; 0.0010 0.1670 0.9586; 0.1762 0.4121 0.9392; 0.9998 0.4850 0.1921; 0.1697 0.7558 0.1991; 0.0005 0.6813 0.4536; 0.1686 0.9150 0.4579; 0.0017 0.5107 0.7488; 0.1705 0.7507 0.7126; 0.9996 0.6685 0.9703; 0.1684 0.9183 0.9547; 0.3320 0.9992 0.2078; 0.4991 0.2381 0.1932; 0.3371 0.1609 0.4568; 0.5029 0.4147 0.4997; 0.3342 0.9975 0.6995; 0.4976 0.2468 0.7083; 0.3312 0.1637 0.9476; 0.4894 0.4170 0.9392; 0.3086 0.5104 0.2228; 0.5018 0.7542 0.2042; 0.3334 0.6740 0.4504; 0.5014 0.9154 0.4535; 0.3388 0.5147 0.6871; 0.4988 0.7540 0.7070; 0.3345 0.6648 0.9605; 0.4987 0.9212 0.9567; 0.6691 0.9995 0.2001; 0.8333 0.2507 0.2089; 0.6623 0.1597 0.4517; 0.8210 0.4058 0.4794; 0.6654 0.9995 0.7075; 0.8351 0.2365 0.6986; 0.6656 0.1689 0.9533; 0.8313 0.4089 0.9378; 0.6974 0.5144 0.2131; 0.8305 0.7572 0.1983; 0.6673 0.6714 0.4551; 0.8314 0.9162 0.4583; 0.6619 0.5120 0.7112; 0.8341 0.7536 0.7140; 0.6656 0.6724 0.9581; 0.8332 0.9214 0.9531"}}, "run_times": ["one phase's search with PET-MAD, and its r²SCAN+rVV10 relaxations in our DFT code, 6 runs (94 atoms): 440 to 1,326 s each on 8 vCPUs (AMD EPYC, AMD EPYC 9755, Intel Xeon).", "one route's r²SCAN+rVV10 relaxations and elastic bands in our DFT code, with starts and steps from PET-MAD (94 atoms): 684 s on 8 vCPUs (AMD EPYC 9755).", "r²SCAN+rVV10 single points in our DFT code, with a search for lower electronic states and Bader charges (94 atoms): 642 s on 8 vCPUs (AMD EPYC 9755).", "the phases, bands and saddle relaxed again in r²SCAN, in our DFT code, with steps from PET-MAD (94 atoms): 534 s on 8 vCPUs (AMD EPYC 9755).", "r²SCAN single points in our DFT code, with a search for lower electronic states (94 atoms): 135 s on 8 vCPUs (AMD EPYC 9755).", "the phases, bands and saddle relaxed again in PBEsol, in our DFT code, with steps from PET-MAD (94 atoms): 504 s on 8 vCPUs (AMD EPYC 9755).", "PBEsol single points in our DFT code, with a search for lower electronic states (94 atoms): 99 s on 8 vCPUs (AMD EPYC 9755).", "the phases, bands and saddle relaxed again in LDA, in our DFT code, with steps from PET-MAD (94 atoms): 368 s on 8 vCPUs (AMD EPYC 9755).", "LDA single points in our DFT code, with a search for lower electronic states (94 atoms): 78 s on 8 vCPUs (AMD EPYC 9755).", "HSE06 single points in our DFT code, with a search for lower electronic states (94 atoms): 41 s on one H100."]}